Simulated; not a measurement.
{"formula": "MnP4O12", "space_group": "C2/c", "property": "Bader charges", "method": {"name": "r²SCAN+U (U = 1.7 eV on Mn), with Bader's analysis of the density", "program": "our DFT code", "known_error": "In our tests on over 100 crystals, our DFT code's and VASP's mean charges of an element differed by 0.01 e in the median, and by about 0.3 e at most, in perchlorates, where our DFT code's match a calculation with all the electrons."}, "notes": ["Sites are numbered by element in the order of the structure's list, and are given only where an element's atoms differ by 0.05 e or more.", "A Bader charge is not an oxidation state: in a salt it's usually smaller, and in an alloy it also counts how the atoms share the space.", "Our own script averages the atoms' charges, and gives any maximum of the density on a bond between two like atoms of a non-metal or metalloid to those atoms.", "The remaining notes are on the crystal's structure and ground state.", "In our tests on oxides, the gap in r²SCAN with a U missed measured ones by 0.5 eV on average, and was about as often too wide as too narrow.", "r²SCAN+U can choose the wrong magnetic order, or give one to a crystal that really has none."], "caution": "The crystal's structure or ground state is in some doubt; see the notes after the results.", "values": {"mean_charges_e": {"Mn": 2.16, "P": 3.86, "O": -1.47}, "charges_of_unlike_sites_e": {"P1": 3.82, "P2": 3.9, "O1": -1.45, "O2": -1.59, "O3": -1.38, "O4": -1.59, "O5": -1.38, "O6": -1.41}, "mean_basin_volumes_Å3": {"Mn": 6.6, "P": 2.9, "O": 15.1}}, "structure": {"cell": {"a": 11.639, "b": 8.092, "c": 9.482, "beta": 116.45}, "sites": [["Mn", "4c", 0.25, 0.25, 0], ["P", "8f", 0.0031, 0.2424, 0.4695], ["P", "8f", 0.1863, 0.0069, 0.6976], ["O", "8f", 0.0253, 0.3922, 0.4035], ["O", "8f", 0.0647, 0.1003, 0.1654], ["O", "8f", 0.0726, 0.2315, 0.9328], ["O", "8f", 0.1387, 0.1536, 0.5765], ["O", "8f", 0.2192, 0.4035, 0.8342], ["O", "8f", 0.2412, 0.0715, 0.8631]], "relaxed_in": "r²SCAN+U (U = 1.7 eV on Mn)", "starting_structure": "a calculated one from the Alexandria database"}, "ground_state": {"method": "r²SCAN+U", "program": "our DFT code", "energy_above_hull_meV_per_atom": 65, "magnetic_order": "antiferromagnetic"}, "notes_on_the_results": {"notes": ["The remaining notes are on the crystal's structure and ground state.", "The crystal's relaxation began in space group P-1 with 34 atoms in the primitive cell, and ended within 0.03 Å of the higher symmetry of space group C2/c.", "Another structure of this formula, one from the Materials Project in space group Pbcn, lies 33 meV per atom below the crystal."]}, "run_times": {"this_property": ["Our DFT code, r²SCAN+U single point with Bader charges (34 atoms, 112 k-points, spin-polarised): 2.7 min on 16 vCPUs (Intel Xeon)."]}}